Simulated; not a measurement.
{"material": "Pm-3m Ba₃SnO(110) on P6/mmm TiB₂(0001)", "family": "joints between two conductors", "design": {"substrate": "TiB2", "film": "Ba3SnO", "fit": 1}, "method": "One abrupt interface between two stoichiometric slabs in vacuum, at 0 K, with the film strained to the substrate. Indices are on the axes of each space group's standard setting. Each crystal was relaxed beforehand in r²SCAN+rVV10 in VASP. The learned potential PET-MAD ranked its faces and endings, and with D3 chose the arrangement, and but for magnetic metals and some other magnets set the film's thinning and inner displacements and each slab's far face, which DFT holds as they are. r²SCAN+rVV10 in our DFT code (PAW, 480 eV, dipole correction) relaxed up to 6 Å on each side of the interface, and the same atoms of each slab alone, for up to three pairs of endings. The values are those of the pair with the highest work of separation less the cost of its two cuts, which is the potential's less what the bare slabs gain in DFT.", "check_against_measurements": {"summary": "The works were compared with published values for 30 pairs. The 6 pairs of solid elements, whose values rest on estimated surface energies, were 0.27 J/m² off (root mean square), but the 24 of a metal on a carbide, nitride or boride, mostly measured as liquid drops and then raised by 28% (the median by which the solid metals' calculated surface energies exceed their liquids' measured surface tensions), were 1.3 J/m² too high on average, and their differences hardly beat predicting none (1.15 against 1.26 J/m²). The work functions of 41 faces, nearly all of elements, were 0.31 eV off, and 0.11 eV too low on average. Works between other compounds, and the distance, are unchecked. About a fifth of the library was added after this comparison: most of its magnets, ordered alloys and semimetals, every crystal of over 24 atoms, and those with Pr, Nd or a noble gas.", "properties": {"work of separation": {"bar": "missed, with an error in a change of 1.18 J/m², against a bar of 0.45 and 1.44 for predicting no change", "least_change_taken_as_resolved": "1.45 J/m²"}, "contact potential": {"bar": "missed, with an error in a change of 0.41 eV, against a bar of 0.30 and 0.82 for predicting no change", "least_change_taken_as_resolved": "0.45 eV"}}}, "warnings": ["Nothing tests how far the two crystals would react in time, or whether this interface could be grown. Other faces, endings or oxygen contents can give very different values."], "caution": "Some of these results are doubtful; see the notes after them.", "substrate": {"formula": "TiB2", "space_group": "P6/mmm", "lattice_lengths_A": [3.026, 3.026, 3.219], "face": "(0001)", "cells_in_the_ending": 1, "outer_planes_before_relaxing": "B₂, Ti at 1.6 Å", "on_the_relaxed_bare_face": "each element's outermost atom lies at a depth of 0.0 Å for B and 1.5 Å for Ti", "bare_work_function_eV": 6.25}, "film": {"formula": "Ba3SnO", "space_group": "Pm-3m", "lattice_lengths_A": [5.438, 5.438, 5.438], "face": "(110)", "cells_in_the_ending": 1, "outer_planes_before_relaxing": "Ba, BaSnO at 1.9 Å (the cut goes through a plane of Ba₂, and leaves it partly filled, with Ba)", "on_the_relaxed_bare_face": "each element's outermost atom lies at a depth of 0.0 Å for Ba, 1.4 Å for O and 1.8 Å for Sn", "note": "The lattice lengths are the unstrained crystal's, and the bare levels the strained film's.", "bare_work_function_eV": 1.96}, "fit": "2 cells of Ba₃SnO(110) on 10 of TiB₂(0001), with [001] along [1-100], in 79.3 Å² and 150 atoms; the film is strained by −1.6% and −3.6% in the plane and +1.9% along its normal", "values": {"work_of_separation_J_per_m2": 2.08, "shortest_distance_across_A": 2.84, "contact_potential_eV": -4.29}, "standard_errors": {}, "definitions": {"work_of_separation_J_per_m2": "The energy to part the interface into two relaxed slabs, with the film still strained.", "shortest_distance_across_A": "The shortest distance between an atom of the substrate and one of the film.", "contact_potential_eV": "The film's work function less the substrate's, on the bare faces that join."}, "search": ["the learned potential PET-MAD, with D3's dispersion, relaxed 32 placings of 2 pairs of endings, and has a work of separation of 1.67 J/m² for this one", "TiB₂ ends, before relaxing and in one cell of its face, in B₂, Ti at 1.6 Å", "Ba₃SnO ends, before relaxing and in one cell of its face, in Ba, BaSnO at 1.9 Å (the cut goes through a plane of Ba₂, and leaves it partly filled, with Ba)"], "other_endings": ["in the same DFT with TiB₂ ending in Ti, B₂ at 1.6 Å, which ranks 1.04 J/m² behind: contact potential −2.92 eV and work of separation 1.09 J/m², with a bare work function of 4.88 eV for TiB₂ and Ba–Ti nearest across (its joined cell's furthest atom, of Ba, moved 1.03 Å)"], "bonding": "shortest distance across 2.84 Å (Ba–B, the film's atom first); contacts within 1.17 times their covalent radii and 0.7 Å of both atoms' shortest: Ba–B 26.5 per nm² at 2.84–3.47 Å", "structure": {"cell_A": [[0.0, 5.242, 0.0], [-15.132, 0.0, 0.0], [0.0, 0.0, 38.4]], "symbols": "Ti B B Ti B B Ti B B Ti B B Ti B B Ti B B Ti B B Ti B B Ti B B Ti B B Ti B B Ti B B Ti B B Ti B B Ti B B Ti B B Ti B B Ti B B Ti B B Ti B B Ti B B Ti B B Ti B B Ti B B Ti B B Ti B B Ti B B Ti B B Ti B B Ti B B Ti B B Ti B B Ti B B Ti B B Ti B B Ti B B Ti B B Ti B B Ti B B Ti B B Ba Ba Sn O Ba Ba Ba Sn O Ba Ba Ba Sn O Ba Ba Ba Sn O Ba Ba Ba Sn O Ba Ba Ba Sn O Ba", "substrate_atoms": 120, "positions_from_the_learned_potential_A": [[-12.11, 5.24, 6.9], [-12.11, 1.75, 8.47], [-10.59, 0.87, 8.47], [-12.11, 5.24, 10.1], [-12.11, 1.75, 11.69], [-10.59, 0.87, 11.69], [-12.11, 0.0, 13.3], [-12.11, 1.75, 14.9], [-10.59, 0.87, 14.89], [-12.11, 5.24, 16.54], [-12.11, 1.75, 18.07], [-10.58, 0.88, 17.98], [-13.62, 2.62, 6.9], [-13.62, 4.37, 8.47], [-12.11, 3.49, 8.47], [-13.62, 2.62, 10.1], [-13.62, 4.37, 11.69], [-12.11, 3.49, 11.69], [-13.62, 2.62, 13.3], [-13.62, 4.37, 14.9], [-12.11, 3.49, 14.9], [-13.62, 2.62, 16.54], [-13.61, 4.37, 18.09], [-12.11, 3.49, 18.07], [-9.08, 5.24, 6.9], [-9.08, 1.75, 8.47], [-7.57, 0.87, 8.47], [-9.08, 5.24, 10.1], [-9.08, 1.75, 11.69], [-7.57, 0.87, 11.69], [-9.08, 0.0, 13.3], [-9.08, 1.75, 14.9], [-7.57, 0.87, 14.9], [-9.07, 5.24, 16.54], [-9.08, 1.75, 18.08], [-7.56, 0.87, 18.07], [-10.6, 2.62, 6.9], [-10.59, 4.37, 8.47], [-9.08, 3.49, 8.47], [-10.59, 2.62, 10.1], [-10.59, 4.37, 11.69], [-9.08, 3.49, 11.69], [-10.59, 2.62, 13.3], [-10.59, 4.37, 14.9], [-9.08, 3.5, 14.9], [-10.59, 2.62, 16.53], [-10.58, 4.36, 17.98], [-9.08, 3.49, 18.08], [-6.06, 5.24, 6.9], [-6.06, 1.75, 8.47], [-4.54, 0.87, 8.47], [-6.05, 5.24, 10.1], [-6.05, 1.75, 11.69], [-4.54, 0.87, 11.69], [-6.05, 0.0, 13.3], [-6.05, 1.75, 14.9], [-4.54, 0.87, 14.89], [-6.06, 0.0, 16.52], [-6.05, 1.74, 18.04], [-4.55, 0.88, 17.99], [-7.57, 2.62, 6.9], [-7.57, 4.37, 8.47], [-6.06, 3.49, 8.47], [-7.57, 2.62, 10.1], [-7.57, 4.37, 11.69], [-6.05, 3.49, 11.69], [-7.57, 2.62, 13.3], [-7.57, 4.37, 14.9], [-6.05, 3.49, 14.89], [-7.57, 2.62, 16.54], [-7.56, 4.37, 18.05], [-6.04, 3.5, 18.02], [-3.03, 5.24, 6.9], [-3.03, 1.75, 8.47], [-1.52, 0.87, 8.47], [-3.03, 5.24, 10.1], [-3.03, 1.75, 11.69], [-1.51, 0.87, 11.69], [-3.03, 0.0, 13.3], [-3.02, 1.75, 14.9], [-1.51, 0.87, 14.91], [-3.02, 5.24, 16.54], [-3.03, 1.75, 18.04], [-1.52, 0.87, 18.08], [-4.54, 2.62, 6.9], [-4.54, 4.37, 8.47], [-3.03, 3.49, 8.47], [-4.54, 2.62, 10.1], [-4.54, 4.37, 11.69], [-3.03, 3.49, 11.69], [-4.54, 2.62, 13.3], [-4.54, 4.37, 14.89], [-3.02, 3.5, 14.9], [-4.54, 2.62, 16.51], [-4.55, 4.36, 17.98], [-3.03, 3.49, 18.03], [-0.0, 5.24, 6.9], [-0.0, 1.75, 8.47], [-13.62, 0.87, 8.47], [-0.0, 5.24, 10.1], [-0.0, 1.75, 11.69], [-13.62, 0.87, 11.69], [0.0, 0.0, 13.3], [-15.13, 1.75, 14.9], [-13.62, 0.87, 14.9], [-15.13, 5.24, 16.55], [-15.13, 1.74, 18.05], [-13.61, 0.87, 18.1], [-1.52, 2.62, 6.9], [-1.52, 4.37, 8.47], [-0.0, 3.49, 8.47], [-1.51, 2.62, 10.1], [-1.51, 4.37, 11.69], [-0.0, 3.49, 11.69], [-1.51, 2.62, 13.3], [-1.51, 4.37, 14.91], [-15.13, 3.5, 14.9], [-1.51, 2.62, 16.55], [-1.52, 4.37, 18.08], [-15.13, 3.5, 18.05], [-3.8, 5.18, 31.5], [-6.48, 2.56, 30.32], [-10.09, 2.56, 29.75], [-5.9, 5.19, 30.08], [-8.19, 5.18, 28.12], [-4.52, 5.18, 27.88], [-10.03, 2.56, 26.05], [-6.25, 2.56, 26.05], [-10.03, 5.19, 26.05], [-4.58, 5.15, 24.0], [-8.07, 5.23, 23.78], [-6.99, 2.87, 20.76], [-10.22, 2.6, 22.48], [-6.12, 4.98, 22.01], [-3.68, 5.22, 20.54], [-11.36, 5.18, 31.5], [-14.05, 2.56, 30.32], [-2.53, 2.56, 29.75], [-13.47, 5.19, 30.08], [-0.62, 5.18, 28.12], [-12.09, 5.18, 27.88], [-2.46, 2.56, 26.05], [-13.81, 2.56, 26.05], [-2.47, 5.19, 26.05], [-12.12, 5.18, 24.04], [-0.47, 5.21, 23.85], [-14.3, 2.71, 20.87], [-2.47, 2.59, 22.56], [-13.71, 5.09, 22.03], [-11.54, 0.01, 20.54]], "relaxed_positions_A": [[-12.11, 5.24, 6.9], [-12.11, 1.75, 8.47], [-10.59, 0.87, 8.47], [-12.11, 5.24, 10.1], [-12.11, 1.75, 11.69], [-10.59, 0.87, 11.69], [-12.11, 0.0, 13.3], [-12.11, 1.75, 14.91], [-10.59, 0.87, 14.91], [-12.11, 5.24, 16.54], [-12.11, 1.75, 18.09], [-10.59, 0.88, 18.0], [-13.62, 2.62, 6.9], [-13.62, 4.37, 8.47], [-12.11, 3.49, 8.47], [-13.62, 2.62, 10.1], [-13.62, 4.37, 11.69], [-12.11, 3.49, 11.69], [-13.62, 2.62, 13.3], [-13.62, 4.37, 14.92], [-12.11, 3.5, 14.91], [-13.62, 2.62, 16.54], [-13.62, 4.37, 18.11], [-12.11, 3.5, 18.09], [-9.08, 5.24, 6.9], [-9.08, 1.75, 8.47], [-7.57, 0.87, 8.47], [-9.08, 5.24, 10.1], [-9.08, 1.75, 11.69], [-7.57, 0.87, 11.69], [-9.08, 0.0, 13.3], [-9.08, 1.75, 14.91], [-7.57, 0.88, 14.91], [-9.07, 5.24, 16.54], [-9.08, 1.75, 18.1], [-7.56, 0.88, 18.09], [-10.6, 2.62, 6.9], [-10.59, 4.37, 8.47], [-9.08, 3.49, 8.47], [-10.59, 2.62, 10.1], [-10.59, 4.37, 11.69], [-9.08, 3.49, 11.69], [-10.59, 2.62, 13.3], [-10.59, 4.37, 14.91], [-9.08, 3.5, 14.91], [-10.59, 2.62, 16.53], [-10.59, 4.36, 18.0], [-9.07, 3.5, 18.11], [-6.06, 5.24, 6.9], [-6.06, 1.75, 8.47], [-4.54, 0.87, 8.47], [-6.05, 5.24, 10.1], [-6.05, 1.75, 11.69], [-4.54, 0.87, 11.69], [-6.05, 0.0, 13.3], [-6.06, 1.75, 14.9], [-4.54, 0.87, 14.9], [-6.06, 0.0, 16.52], [-6.05, 1.75, 18.06], [-4.55, 0.88, 18.0], [-7.57, 2.62, 6.9], [-7.57, 4.37, 8.47], [-6.06, 3.49, 8.47], [-7.57, 2.62, 10.1], [-7.57, 4.37, 11.69], [-6.05, 3.49, 11.69], [-7.57, 2.62, 13.3], [-7.57, 4.37, 14.91], [-6.06, 3.5, 14.9], [-7.57, 2.62, 16.53], [-7.56, 4.37, 18.08], [-6.05, 3.5, 18.05], [-3.03, 5.24, 6.9], [-3.03, 1.75, 8.47], [-1.52, 0.87, 8.47], [-3.03, 5.24, 10.1], [-3.03, 1.75, 11.69], [-1.51, 0.87, 11.69], [-3.03, 0.0, 13.3], [-3.02, 1.75, 14.9], [-1.51, 0.87, 14.91], [-3.02, 5.24, 16.53], [-3.03, 1.75, 18.06], [-1.52, 0.88, 18.1], [-4.54, 2.62, 6.9], [-4.54, 4.37, 8.47], [-3.03, 3.49, 8.47], [-4.54, 2.62, 10.1], [-4.54, 4.37, 11.69], [-3.03, 3.49, 11.69], [-4.54, 2.62, 13.3], [-4.54, 4.37, 14.9], [-3.02, 3.5, 14.9], [-4.54, 2.62, 16.51], [-4.55, 4.36, 17.99], [-3.03, 3.5, 18.05], [-0.0, 5.24, 6.9], [-0.0, 1.75, 8.47], [-13.62, 0.87, 8.47], [-0.0, 5.24, 10.1], [0.0, 1.75, 11.69], [-13.62, 0.87, 11.69], [0.0, 0.0, 13.3], [-15.13, 1.75, 14.92], [-13.62, 0.87, 14.92], [-15.14, 5.24, 16.56], [-15.14, 1.75, 18.08], [-13.62, 0.88, 18.12], [-1.52, 2.62, 6.9], [-1.52, 4.37, 8.47], [-0.0, 3.49, 8.47], [-1.51, 2.62, 10.1], [-1.51, 4.37, 11.69], [0.0, 3.49, 11.69], [-1.51, 2.62, 13.3], [-1.51, 4.37, 14.91], [-15.13, 3.5, 14.92], [-1.51, 2.62, 16.54], [-1.52, 4.37, 18.1], [-15.14, 3.49, 18.08], [-3.74, 5.16, 31.55], [-6.43, 2.54, 30.37], [-10.03, 2.54, 29.8], [-5.84, 5.16, 30.13], [-8.13, 5.16, 28.16], [-4.46, 5.16, 27.92], [-9.97, 2.54, 26.09], [-6.19, 2.54, 26.09], [-9.97, 5.16, 26.09], [-4.55, 5.12, 24.03], [-8.04, 5.21, 23.83], [-7.01, 2.8, 20.81], [-10.19, 2.58, 22.56], [-6.15, 4.98, 22.1], [-3.68, 5.2, 20.57], [-11.31, 5.16, 31.55], [-13.99, 2.54, 30.37], [-2.47, 2.54, 29.8], [-13.41, 5.16, 30.13], [-0.56, 5.16, 28.16], [-12.03, 5.16, 27.92], [-2.41, 2.54, 26.09], [-13.75, 2.54, 26.09], [-2.41, 5.16, 26.09], [-12.11, 5.16, 24.07], [-0.46, 5.18, 23.86], [-14.3, 2.67, 20.9], [-2.48, 2.56, 22.58], [-13.72, 5.08, 22.1], [-11.52, -0.01, 20.58]], "largest_force_eV_per_A": 0.038}, "notes_on_the_results": {"warnings": ["Ba₃SnO has few states at its Fermi level, which its faces, strain or doping can therefore move, and it's calculated without spin–orbit coupling.", "The joined cell has rearranged, moving an atom of Ba in Ba₃SnO by 1.6 Å, and another search could end elsewhere.", "The crystals have begun to react or mix, and the values include that. These atoms have lost at least half of their shortest bonds to their own crystal, and are bonded to the other: 1 Ba of Ba₃SnO (from O to B).", "In the joined cell, through much of the slab of Ba₃SnO, some distances between neighbours have changed by about 0.3 Å beyond any strain, so it may no longer have the structure that is named."]}, "run_times": ["structure search with the learned potential PET-MAD and D3 (150 atoms): 225 s on 16 vCPUs (AMD EPYC).", "r²SCAN+rVV10 relaxation of a slab in our DFT code, 3 runs (30 to 150 atoms): 185 to 2,026 s each on 16 vCPUs (AMD EPYC, Intel Xeon).", "r²SCAN+rVV10 single point of a slab in our DFT code, 2 runs (150 atoms): 1,237 to 1,534 s each on 60 vCPUs (Intel Xeon).", "r²SCAN+rVV10 relaxation of a slab in our DFT code, 2 runs (120 atoms): 189 to 193 s each on 16 vCPUs (Intel Xeon).", "r²SCAN+rVV10 single point of a slab in our DFT code, 2 runs (120 atoms): 248 to 320 s each on 16 vCPUs (Intel Xeon).", "r²SCAN+rVV10 single point of a slab in our DFT code (30 atoms): 300 s on 16 vCPUs (Intel Xeon)."]}